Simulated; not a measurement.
{"series": "A molecule breaks one of a surface atom's bonds (the etchant: F₂; the proton's relay: none; the surface: Ge(110), with one H on each top Ge atom; the site: 1; the bond: to *GeH (a chain bond); the atom's bonds to the solid: 3)", "what_changes": "the atom's end groups", "about": "These values are gathered from the members' own records, and the series may have further members that aren't given here. A pair of members is compared in the methods that have both. The methods disagree on it if two put it in opposite orders, each by more than any stated margin, and it's otherwise too close to tell if one is within that margin. Signs are counted likewise. A percentage is null where the mean size is within the margin. Agreement between methods doesn't show that they're right.", "quantities": [{"quantity": "the largest rise on the whole way from the reactants to the products, any desorption included, in eV", "methods_and_checks": ["Plane-wave PAW DFT on slabs in VASP 6.6.1, with no zero-point terms. A learned potential proposed the structures, r²SCAN+rVV10 converged them, and any other method is a single point on those. Where 17 saddles from the same search were set against experiments, mostly for small molecules on silicon and metals, r²SCAN+rVV10's energy from the gas was off by 0.38 eV on average (70% of their mean size), and too low in 16. Against seven measured activation energies of eliminations from silanes, halodisilanes and germanes in the gas, r²SCAN+rVV10 with zero-point terms was off by 0.18 eV on average (8%), and missed our mark on the changes between like reactions (0.28 eV off, or about 100% of their mean size). On those molecules ωB97M-V (7%) and CCSD(T) (5%) met our marks. The highest step of one atom's removal didn't predict the measured activation energies of eight whole etches of Si and SiO₂, and missed our mark. Three of those, all by halogens or their atoms, had a stage for which no path to a stable product was found, and the other five were off by 0.8 eV on average (about 80%). These checks, and any counts of repeated searches, are from calculations in our DFT code, another code. The quickest 26 of 28 steps that were searched afresh in both codes had the same sort of outcome, though in one a search found only a part of the path. Their r²SCAN+rVV10 barriers and other energies differed by a mean 0.018 eV (under 2%), and by at most 0.05 eV but for two reaction energies (0.13 and 0.28 eV), whose searches probably found different products. The other 2 weren't compared. RPBE has no dispersion term, so can put a state that dispersion binds, as it does a large adsorbed molecule, far too high. The methods' agreement is therefore also counted without it. A value “on a cluster” is a hybrid's on the slab, corrected to the named method on a cluster that is cut from it, and so isn't independent of that hybrid's."], "members": [{"member": "F", "note": "No saddle was found. Its own record lists a doubt. A search for the etchant's first reaction there has a record of its own. Its path was found by leading the etchant in along one line, and a free one may react elsewhere first. Its molecule's second half binds only later, and may well land elsewhere.", "r²SCAN+rVV10": 0.0}, {"member": "H", "note": "No saddle was found. Its own record lists a doubt. A search for the etchant's first reaction there has a record of its own. Its path was found by leading the etchant in along one line, and a free one may react elsewhere first. Its molecule's second half binds only later, and may well land elsewhere.", "r²SCAN+rVV10": 0.0}]}, {"quantity": "the reaction energy, in eV", "methods_and_checks": ["Plane-wave PAW DFT on slabs in VASP 6.6.1, with no zero-point terms. A learned potential proposed the structures, r²SCAN+rVV10 converged them, and any other method is a single point on those. Where 17 saddles from the same search were set against experiments, mostly for small molecules on silicon and metals, r²SCAN+rVV10's energy from the gas was off by 0.38 eV on average (70% of their mean size), and too low in 16. Against seven measured activation energies of eliminations from silanes, halodisilanes and germanes in the gas, r²SCAN+rVV10 with zero-point terms was off by 0.18 eV on average (8%), and missed our mark on the changes between like reactions (0.28 eV off, or about 100% of their mean size). On those molecules ωB97M-V (7%) and CCSD(T) (5%) met our marks. The highest step of one atom's removal didn't predict the measured activation energies of eight whole etches of Si and SiO₂, and missed our mark. Three of those, all by halogens or their atoms, had a stage for which no path to a stable product was found, and the other five were off by 0.8 eV on average (about 80%). These checks, and any counts of repeated searches, are from calculations in our DFT code, another code. The quickest 26 of 28 steps that were searched afresh in both codes had the same sort of outcome, though in one a search found only a part of the path. Their r²SCAN+rVV10 barriers and other energies differed by a mean 0.018 eV (under 2%), and by at most 0.05 eV but for two reaction energies (0.13 and 0.28 eV), whose searches probably found different products. The other 2 weren't compared. RPBE has no dispersion term, so can put a state that dispersion binds, as it does a large adsorbed molecule, far too high. The methods' agreement is therefore also counted without it. A value “on a cluster” is a hybrid's on the slab, corrected to the named method on a cluster that is cut from it, and so isn't independent of that hybrid's."], "members": [{"member": "F", "note": "Its own record lists a doubt. A search for the etchant's first reaction there has a record of its own.", "r²SCAN+rVV10": -5.72, "HSE06-D3(BJ)": -5.45, "rev-vdW-DF2": -5.38, "RPBE": -4.7, "ωB97M-V on a cluster": -5.73}, {"member": "H", "note": "Its own record lists a doubt. A search for the etchant's first reaction there has a record of its own.", "r²SCAN+rVV10": -5.5, "HSE06-D3(BJ)": -5.28, "rev-vdW-DF2": -5.22, "RPBE": -4.61, "ωB97M-V on a cluster": -5.55}], "agreement": {"margin": 0.03, "all methods but RPBE and ωB97M-V on a cluster": {"on_each_member's_sign": {"agree": 2, "disagree": 0}, "on_each_pair's_order": {"agree": 1, "disagree": 0}}, "all methods": {"on_each_member's_sign": {"agree": 2, "disagree": 0}, "on_each_pair's_order": {"agree": 1, "disagree": 0}}, "HSE06-D3(BJ) against r²SCAN+rVV10": {"on_each_member's_sign": {"agree": 2, "disagree": 0}, "on_each_pair's_order": {"agree": 1, "disagree": 0}, "mean_difference": 0.245, "mean_absolute_difference_as_percent_of_the_mean_size": 4.4, "mean_absolute_difference_in_changes_between_members_as_percent_of_their_mean_size": 22.7}, "rev-vdW-DF2 against r²SCAN+rVV10": {"on_each_member's_sign": {"agree": 2, "disagree": 0}, "on_each_pair's_order": {"agree": 1, "disagree": 0}, "mean_difference": 0.31, "mean_absolute_difference_as_percent_of_the_mean_size": 5.5, "mean_absolute_difference_in_changes_between_members_as_percent_of_their_mean_size": 27.3}, "RPBE against r²SCAN+rVV10": {"on_each_member's_sign": {"agree": 2, "disagree": 0}, "on_each_pair's_order": {"agree": 1, "disagree": 0}, "mean_difference": 0.955, "mean_absolute_difference_as_percent_of_the_mean_size": 17.0, "mean_absolute_difference_in_changes_between_members_as_percent_of_their_mean_size": 59.1}, "ωB97M-V on a cluster against r²SCAN+rVV10": {"on_each_member's_sign": {"agree": 2, "disagree": 0}, "on_each_pair's_order": {"agree": 1, "disagree": 0}, "mean_difference": -0.03, "mean_absolute_difference_as_percent_of_the_mean_size": 0.5, "mean_absolute_difference_in_changes_between_members_as_percent_of_their_mean_size": 18.2}}}]}